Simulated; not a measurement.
{"formula": "YHfCo4", "space_group": "F-43m", "property": "magnetic moments under pressure", "method": {"name": "r²SCAN, from cells of slightly less and more volume with the shape and atoms relaxed, at 0 K", "program": "dft", "known_error": "In our tests of r²SCAN on three strongly magnetic metals, the net moment's fall with pressure was within 12% of the measured one in two of them, but three times too small in YFe₂, and in 29 crystals whose d ln m/d ln V was 1 or more, another meta-GGA found no magnetic order in half, and typically differed by a factor of two in the rest."}, "notes": ["The values leave out spin–orbit coupling.", "The remaining notes are on the crystal's structure and ground state.", "r²SCAN puts the magnetic metals Cr, Fe and Co too low in energy beside many of their compounds, so one that has been made can seem unstable, most of all where that element is among its competing phases.", "r²SCAN can give a metal moments that are too large, or that the real one lacks, and can choose the wrong order."], "values": {"log_moment_slope_with_log_volume": 1.6, "hydrostatic_bulk_modulus_GPa": 142}, "structure": {"cell": {"a": 7.023}, "sites": [["Y", "4a", 0, 0, 0], ["Hf", "4c", 0.25, 0.25, 0.25], ["Co", "16e", 0.6244, 0.6244, 0.6244]], "relaxed_in": "r²SCAN", "starting_structure": "a calculated one from the Alexandria database"}, "ground_state": {"method": "r²SCAN", "program": "dft", "energy_above_hull_meV_per_atom": 98, "magnetic_order": "ferromagnetic"}, "notes_on_the_results": {"notes": ["With 2% less and more volume (steps of 0.02 in ln V), and the shape and atoms relaxed, in the same magnetic order, the pressure changes by +2.98 and −2.70 GPa, which is a bulk modulus of 142 GPa.", "The integral of the spin density's size, which is 1.20 μB per atom, changes by −3.16% when squeezed and by +3.23% when stretched, so d ln m/d ln V is 1.60. The net moment changes by −0.096 and +0.112 μB per formula unit."]}, "run_times": {"this_property": ["r²SCAN relaxation in a fixed cell, 3 runs (6 atoms, 1,024 k-points, spin-polarised): from 9 s to 39 s (both of those: 3 steps) on 16 vCPUs, summing to 58 s."]}}